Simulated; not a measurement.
{"formula": "MnFe3Co4", "space_group": "Im-3m", "property": "Bader charges", "method": {"name": "r²SCAN, with Bader's analysis of the density", "program": "our DFT code", "known_error": "In our tests on over 100 crystals, our DFT code's and VASP's mean charges of an element differed by 0.01 e in the median, and by about 0.3 e at most, in perchlorates, where our DFT code's match a calculation with all the electrons."}, "notes": ["A Bader charge is not an oxidation state: in a salt it's usually smaller, and in an alloy it also counts how the atoms share the space.", "Our own script averages the atoms' charges, and gives any maximum of the density on a bond between two like atoms of a non-metal or metalloid to those atoms.", "Electrons between the atoms, as in an electride, count as an atom's unless the density has a maximum there.", "The remaining notes are on the crystal's structure and ground state.", "r²SCAN can give a metal moments that are too large, or that the real one lacks, and can choose the wrong order."], "values": {"mean_charges_e": {"Mn": 0.46, "Fe": 0.27, "Co": -0.31}, "mean_basin_volumes_Å3": {"Mn": 10.6, "Fe": 11.0, "Co": 12.1}}, "structure": {"cell": {"a": 5.688}, "sites": [["Mn", "2a", 0, 0, 0], ["Fe", "6b", 0, 0.5, 0.5], ["Co", "8c", 0.25, 0.25, 0.25]], "relaxed_in": "r²SCAN", "starting_structure": "a calculated one, made by putting other elements into a structure from the Materials Project or the Crystallography Open Database and relaxing it with the learned potential PET-OMat"}, "ground_state": {"method": "r²SCAN", "program": "our DFT code", "energy_above_hull_meV_per_atom": 0, "magnetic_order": "ferromagnetic"}, "run_times": {"this_property": ["Our DFT code, r²SCAN single point with Bader charges (8 atoms, 10×10×10 k-mesh, spin-polarised): 36 s on 4 vCPUs (AMD EPYC)."]}}